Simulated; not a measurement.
{"material": "Ti₅Sn₃ on Si(001)", "family": "metallic compounds on silicon and germanium", "design": {"semiconductor": "Si", "face": "(001)", "contact": "Ti5Sn3"}, "name": "Ti₅Sn₃ on Si(001)", "semiconductor": "Si", "semiconductor_face": "(001)", "contact": "Ti5Sn3", "contact_structure": "relaxed from COD 1541129", "contact_space_group": "P6_3/mcm", "spin": "none, so any magnetic order is left out", "terminating_element": null, "segregated_element": null, "method": "Periodic cells of alternating semiconductor and contact, each with two interfaces and its own orientation of the contact, which takes the strain. The learned potential PET-MAD chose each cell's endings and arrangement. Our DFT code then relaxed all but the semiconductor's middle in r²SCAN (PAW, 480 eV). A barrier joins r²SCAN's Fermi level to the bulk's HSE06 band edges through the electrostatic potential in that middle, with spin–orbit coupling in the valence edge. It and the interface energy are means of the cell's two interfaces. The interface energy is against the bulk semiconductor and the strained contact, whose strain energy is the learned potential's, at the chemical potentials given, which are in the middle of any range that is left free, and against the pure element for any added atoms. That with no reservoir has each cell at the potentials that favour it least, of those that the two crystals allow. A relaxation has settled once its forces are under 0.12 eV/Å and the next step promises under 0.03 eV, or once they are under 0.35 eV/Å and two steps have gained under 0.03 eV.", "check_against_measurements": {"summary": "This method failed its comparison with measurements on such contacts. Against published barriers of 12 compound contacts on Si and Ge, half of them sputtered nitrides and most with one reading, it was 0.30 eV off (root mean square). The difference between two contacts was 0.36 eV off, which is worse than the 0.26 eV of predicting none, and had the right sign in only 7 of 18 pairs that differ by 0.2 eV or more. Three of the nitrides, including the worst miss, had an amorphous layer at the interface, which the calculation lacks, but it fails without them too. SiGe and interface energies are unchecked. So these values are this method's, and aren't known to be a real contact's.", "properties": {}}, "notes": ["every interface is clean and at 0 K; the search lets the outer 3 to 4 Å of each crystal mix, which for a reactive metal can take up most or all of the contact, as that may be only 11 Å thick", "the search is short and can miss the lowest arrangement, and the barriers have no image lowering or band bending", "the k-mesh is shifted to leave out the zone's centre, so states at a band's very edge aren't sampled; a negative barrier means that the Fermi level lies in the band, and its size is rough", "VASP supplied the band edges' small steps from the k-mesh to the true extrema, and the spin–orbit shift"], "caution": "Some of these results are doubtful; see the notes after them.", "electron_barrier_eV": 0.24, "hole_barrier_eV": 0.88, "hse06_band_gap_eV": 1.12, "interface_energy_J_per_m2": 0.03, "interface_energy_with_no_reservoir_J_per_m2": 0.57, "values_are": "means over the cells", "cells_without_a_result": 0, "barrier_standard_error_eV": 0.1, "barrier_standard_error_is": "from the 0.14 eV by which such a contact's cells usually scatter", "chemical_potentials_against_the_elements_eV": {"Si": 0.0, "Ti": -0.36, "Sn": -0.59}, "cells": [{"contact_face": "(10-10)", "contact_strains_percent": [6.3, -4.3], "area_angstrom2": 88.8, "formula": "Si107Sn16Ti44", "electron_barrier_eV": 0.22, "hole_barrier_eV": 0.9, "interface_energy_J_per_m2": -0.26, "depth_of_the_deepest_atom_whose_bonding_differs_from_the_bulks_angstrom": 4.2, "k_mesh": [4, 2, 1], "largest_force_eV_per_angstrom": 0.085, "relaxation_settled": true, "thickest_mixed_layer_angstrom": 4.7, "contact_atoms": 60, "contact_atoms_over_3.6_angstrom_from_the_semiconductors": 19, "structure_from_the_learned_potential": {"lattice_angstrom": [[7.693, 0.0, 0.0], [0.0, 11.539, 0.0], [3.079, 1.062, 35.366]], "species": ["Ti", "Ti", "Ti", "Sn", "Sn", "Si", "Sn", "Si", "Ti", "Sn", "Ti", "Ti", "Ti", "Si", "Ti", "Si", "Si", "Ti", "Ti", "Ti", "Ti", "Si", "Si", "Si", "Si", "Si", "Si", "Ti", "Ti", "Si", "Si", "Si", "Si", "Si", "Si", "Si", "Si", "Si", "Si", "Si", "Si", "Si", "Si", "Si", "Si", "Si", "Si", "Si", "Si", "Si", "Si", "Si", "Si", "Si", "Si", "Si", "Si", "Si", "Si", "Si", "Si", "Si", "Si", "Si", "Si", "Si", "Si", "Si", "Si", "Si", "Si", "Si", "Si", "Si", "Si", "Si", "Si", "Si", "Si", "Si", "Si", "Si", "Si", "Si", "Si", "Si", "Si", "Si", "Si", "Si", "Si", "Si", "Si", "Si", "Si", "Si", "Si", "Si", "Si", "Si", "Si", "Si", "Si", "Si", "Si", "Si", "Si", "Si", "Si", "Si", "Si", "Si", "Si", "Si", "Si", "Si", "Ti", "Ti", "Si", "Si", "Si", "Si", "Si", "Ti", "Ti", "Ti", "Ti", "Si", "Si", "Si", "Ti", "Ti", "Ti", "Ti", "Si", "Sn", "Sn", "Sn", "Sn", "Ti", "Ti", "Ti", "Ti", "Ti", "Ti", "Ti", "Ti", "Ti", "Ti", "Ti", "Ti", "Sn", "Sn", "Sn", "Sn", "Sn", "Sn", "Sn", "Sn", "Ti", "Ti", "Ti", "Ti", "Ti", "Ti", "Ti", "Ti"], "cartesian_positions_angstrom": [[4.388, 0.91, -14.082], [0.41, 3.897, -14.039], [3.96, 6.77, -14.052], [6.779, 6.655, -13.882], [5.315, 3.778, -13.906], [2.331, 2.347, -13.932], [5.367, 9.525, -13.782], [2.243, 11.207, -13.821], [0.525, 9.394, -13.806], [7.238, 0.871, -13.708], [1.37, 6.813, -12.434], [3.036, 4.42, -12.485], [3.073, 9.566, -12.117], [3.994, 0.537, -11.697], [1.651, 1.827, -11.499], [3.753, 6.928, -11.574], [0.587, 4.253, -11.555], [5.818, 5.203, -11.502], [6.15, 2.301, -11.483], [6.127, 8.03, -11.394], [6.247, 10.844, -11.334], [0.696, 9.133, -11.185], [3.827, 2.908, -10.455], [0.12, 6.233, -10.229], [4.283, 9.232, -10.007], [3.708, 5.215, -9.876], [7.595, 0.99, -9.782], [3.89, 0.179, -9.305], [7.605, 3.658, -9.187], [2.045, 9.55, -9.167], [1.95, 1.94, -8.906], [6.189, 9.784, -8.872], [5.799, 5.785, -8.867], [5.645, 2.037, -8.848], [1.836, 5.806, -8.672], [1.876, 11.457, -7.604], [5.85, 7.774, -7.559], [1.983, 7.807, -7.502], [5.756, 0.068, -7.412], [1.858, 3.828, -7.412], [5.737, 3.902, -7.395], [3.785, -0.017, -6.126], [3.805, 3.846, -6.096], [3.914, 7.721, -6.16], [0.019, 0.003, -6.132], [-0.039, 3.829, -6.064], [0.043, 7.706, -6.145], [3.846, 1.923, -4.76], [3.846, 5.77, -4.76], [3.846, 9.616, -4.76], [0.0, 1.923, -4.76], [0.0, 5.77, -4.76], [0.0, 9.616, -4.76], [5.77, 9.616, -3.4], [5.77, 1.923, -3.4], [5.77, 5.77, -3.4], [1.923, 9.616, -3.4], [1.923, 1.923, -3.4], [1.923, 5.77, -3.4], [5.77, 11.539, -2.04], [5.77, 3.846, -2.04], [5.77, 7.693, -2.04], [1.923, 11.539, -2.04], [1.923, 3.846, -2.04], [1.923, 7.693, -2.04], [0.0, 7.693, -0.68], [0.0, 0.0, -0.68], [0.0, 3.846, -0.68], [3.846, 7.693, -0.68], [3.846, 0.0, -0.68], [3.846, 3.846, -0.68], [0.0, 9.616, 0.68], [0.0, 1.923, 0.68], [0.0, 5.77, 0.68], [3.846, 9.616, 0.68], [3.846, 1.923, 0.68], [3.846, 5.77, 0.68], [1.923, 5.77, 2.04], [1.923, 9.616, 2.04], [1.923, 1.923, 2.04], [5.77, 5.77, 2.04], [5.77, 9.616, 2.04], [5.77, 1.923, 2.04], [1.923, 7.693, 3.4], [1.923, 11.539, 3.4], [1.923, 3.846, 3.4], [5.77, 7.693, 3.4], [5.77, 11.539, 3.4], [5.77, 3.846, 3.4], [3.846, 3.846, 4.76], [3.846, 7.693, 4.76], [3.846, 0.0, 4.76], [0.0, 3.846, 4.76], [0.0, 7.693, 4.76], [0.0, 0.0, 4.76], [3.892, 5.759, 6.113], [3.863, 9.617, 6.085], [3.883, 1.931, 6.129], [7.656, 5.741, 6.13], [7.628, 9.636, 6.095], [7.683, 1.932, 6.191], [1.901, 9.694, 7.357], [1.939, 5.644, 7.416], [5.732, 9.652, 7.488], [1.986, 1.982, 7.526], [5.764, 5.664, 7.54], [5.736, 1.955, 7.579], [1.941, 7.679, 8.489], [5.787, 7.673, 8.715], [1.978, 0.017, 8.805], [5.566, 11.531, 8.905], [2.142, 3.86, 8.977], [5.606, 3.826, 9.038], [3.818, 7.691, 9.905], [7.633, 11.443, 9.971], [0.038, 3.859, 10.035], [1.775, 9.364, 10.275], [1.809, 6.05, 10.419], [3.63, 11.208, 10.474], [7.215, 7.685, 10.519], [3.401, 4.186, 11.149], [0.052, 1.807, 11.27], [3.41, 1.876, 11.766], [5.736, 3.387, 11.773], [5.024, 9.144, 11.831], [4.969, 6.278, 11.856], [5.566, 0.45, 11.851], [7.52, 10.123, 11.901], [7.535, 5.33, 11.944], [2.855, 7.818, 12.081], [0.497, 7.793, 12.771], [2.314, 10.261, 12.818], [1.338, 3.093, 12.907], [2.128, 5.622, 13.226], [1.438, 0.685, 14.187], [6.44, 1.995, 14.184], [4.566, 4.728, 14.226], [4.639, 10.64, 14.268], [5.949, 7.713, 14.272], [3.599, 1.884, 14.358], [7.436, 10.36, 14.43], [7.363, 4.999, 14.454], [3.17, 7.946, 14.521], [2.579, 10.71, 16.077], [2.524, 4.822, 16.032], [0.504, 7.628, 15.959], [0.57, 2.004, 16.132], [5.352, 9.205, 16.636], [5.42, 3.389, 16.599], [5.41, 0.546, 16.602], [5.366, 6.263, 16.61], [2.982, 7.745, 17.231], [3.042, 1.975, 17.105], [0.071, 10.628, 17.18], [0.079, 4.828, 17.172], [3.918, 10.586, 18.677], [3.885, 4.863, 18.559], [6.836, 7.733, 18.563], [6.931, 1.964, 18.561], [1.585, 0.548, 19.211], [1.516, 6.281, 19.135], [1.486, 9.222, 19.18], [1.605, 3.356, 19.202], [6.437, 10.694, 19.727], [6.393, 4.836, 19.611], [4.351, 7.671, 19.774], [4.4, 1.986, 19.516]]}, "structure_relaxed_in_r2scan": {"lattice_angstrom": [[7.693, 0.0, 0.0], [0.0, 11.539, 0.0], [2.913, 1.225, 35.345]], "species": ["Ti", "Ti", "Ti", "Sn", "Sn", "Si", "Sn", "Si", "Ti", "Sn", "Ti", "Ti", "Ti", "Si", "Ti", "Si", "Si", "Ti", "Ti", "Ti", "Ti", "Si", "Si", "Si", "Si", "Si", "Si", "Ti", "Ti", "Si", "Si", "Si", "Si", "Si", "Si", "Si", "Si", "Si", "Si", "Si", "Si", "Si", "Si", "Si", "Si", "Si", "Si", "Si", "Si", "Si", "Si", "Si", "Si", "Si", "Si", "Si", "Si", "Si", "Si", "Si", "Si", "Si", "Si", "Si", "Si", "Si", "Si", "Si", "Si", "Si", "Si", "Si", "Si", "Si", "Si", "Si", "Si", "Si", "Si", "Si", "Si", "Si", "Si", "Si", "Si", "Si", "Si", "Si", "Si", "Si", "Si", "Si", "Si", "Si", "Si", "Si", "Si", "Si", "Si", "Si", "Si", "Si", "Si", "Si", "Si", "Si", "Si", "Si", "Si", "Si", "Si", "Si", "Si", "Si", "Si", "Si", "Ti", "Ti", "Si", "Si", "Si", "Si", "Si", "Ti", "Ti", "Ti", "Ti", "Si", "Si", "Si", "Ti", "Ti", "Ti", "Ti", "Si", "Sn", "Sn", "Sn", "Sn", "Ti", "Ti", "Ti", "Ti", "Ti", "Ti", "Ti", "Ti", "Ti", "Ti", "Ti", "Ti", "Sn", "Sn", "Sn", "Sn", "Sn", "Sn", "Sn", "Sn", "Ti", "Ti", "Ti", "Ti", "Ti", "Ti", "Ti", "Ti"], "cartesian_positions_angstrom": [[4.634, 0.662, -14.298], [0.614, 3.712, -14.016], [4.066, 6.833, -14.009], [6.892, 6.511, -13.88], [5.428, 3.674, -13.889], [2.63, 2.136, -13.713], [5.55, 9.456, -13.875], [2.385, 11.058, -13.875], [0.683, 9.175, -13.791], [7.427, 0.802, -13.692], [1.507, 6.8, -12.511], [3.064, 4.466, -12.479], [3.264, 9.434, -12.266], [3.761, 0.62, -11.979], [1.534, 2.051, -11.37], [3.835, 6.944, -11.528], [0.619, 4.36, -11.554], [5.817, 5.192, -11.453], [6.194, 2.28, -11.492], [6.195, 8.032, -11.49], [6.126, 10.853, -11.39], [0.785, 9.115, -11.176], [3.83, 2.914, -10.431], [0.133, 6.352, -10.275], [4.323, 9.184, -10.059], [3.748, 5.206, -9.833], [7.584, 0.92, -9.774], [3.948, 0.207, -9.516], [7.613, 3.654, -9.222], [2.101, 9.551, -9.185], [1.931, 1.916, -8.91], [6.218, 9.812, -8.942], [5.85, 5.75, -8.838], [5.644, 2.032, -8.914], [1.833, 5.827, -8.7], [1.92, 11.464, -7.622], [5.88, 7.794, -7.591], [1.999, 7.808, -7.495], [5.748, 0.076, -7.451], [1.865, 3.83, -7.42], [5.698, 3.859, -7.4], [3.807, -0.012, -6.124], [3.792, 3.844, -6.081], [3.943, 7.722, -6.166], [0.021, -0.002, -6.152], [-0.054, 3.824, -6.078], [0.048, 7.71, -6.14], [3.846, 1.923, -4.76], [3.846, 5.77, -4.76], [3.846, 9.616, -4.76], [0.0, 1.923, -4.76], [0.0, 5.77, -4.76], [0.0, 9.616, -4.76], [5.77, 9.616, -3.4], [5.77, 1.923, -3.4], [5.77, 5.77, -3.4], [1.923, 9.616, -3.4], [1.923, 1.923, -3.4], [1.923, 5.77, -3.4], [5.77, 11.539, -2.04], [5.77, 3.846, -2.04], [5.77, 7.693, -2.04], [1.923, 11.539, -2.04], [1.923, 3.846, -2.04], [1.923, 7.693, -2.04], [0.0, 7.693, -0.68], [0.0, 0.0, -0.68], [0.0, 3.846, -0.68], [3.846, 7.693, -0.68], [3.846, 0.0, -0.68], [3.846, 3.846, -0.68], [0.0, 9.616, 0.68], [0.0, 1.923, 0.68], [0.0, 5.77, 0.68], [3.846, 9.616, 0.68], [3.846, 1.923, 0.68], [3.846, 5.77, 0.68], [1.923, 5.77, 2.04], [1.923, 9.616, 2.04], [1.923, 1.923, 2.04], [5.77, 5.77, 2.04], [5.77, 9.616, 2.04], [5.77, 1.923, 2.04], [1.923, 7.693, 3.4], [1.923, 11.539, 3.4], [1.923, 3.846, 3.4], [5.77, 7.693, 3.4], [5.77, 11.539, 3.4], [5.77, 3.846, 3.4], [3.846, 3.846, 4.76], [3.846, 7.693, 4.76], [3.846, 0.0, 4.76], [0.0, 3.846, 4.76], [0.0, 7.693, 4.76], [0.0, 0.0, 4.76], [3.892, 5.765, 6.117], [3.861, 9.616, 6.097], [3.896, 1.929, 6.132], [7.665, 5.736, 6.124], [7.628, 9.641, 6.104], [7.683, 1.931, 6.181], [1.898, 9.691, 7.374], [1.941, 5.646, 7.422], [5.731, 9.672, 7.508], [1.989, 1.971, 7.516], [5.773, 5.662, 7.536], [5.758, 1.959, 7.584], [1.732, 7.673, 8.499], [5.757, 7.674, 8.733], [1.99, 0.028, 8.831], [5.561, 11.555, 8.935], [2.166, 3.839, 8.987], [5.595, 3.832, 9.034], [3.773, 7.678, 9.906], [7.638, 11.412, 9.99], [0.034, 3.878, 10.001], [1.793, 9.355, 10.305], [1.806, 6.039, 10.401], [3.605, 11.188, 10.572], [7.284, 7.727, 10.459], [3.386, 4.176, 11.174], [0.048, 1.82, 11.234], [3.442, 1.908, 11.798], [5.736, 3.413, 11.754], [4.977, 9.15, 11.846], [4.975, 6.285, 11.834], [5.583, 0.415, 11.814], [7.494, 10.026, 11.861], [7.508, 5.347, 11.908], [2.84, 7.768, 12.075], [0.482, 7.736, 12.764], [2.23, 10.117, 12.913], [1.341, 3.077, 12.894], [2.118, 5.568, 13.187], [1.387, 0.687, 14.094], [6.423, 1.956, 14.165], [4.562, 4.758, 14.202], [4.593, 10.659, 14.241], [5.967, 7.716, 14.262], [3.561, 1.9, 14.401], [7.382, 10.337, 14.4], [7.355, 5.044, 14.425], [3.202, 7.88, 14.5], [2.551, 10.83, 16.073], [2.502, 4.764, 16.016], [0.5, 7.699, 15.932], [0.649, 2.086, 16.031], [5.352, 9.212, 16.604], [5.396, 3.448, 16.543], [5.352, 0.525, 16.563], [5.351, 6.316, 16.605], [2.968, 7.781, 17.205], [3.06, 2.03, 17.146], [0.052, 10.638, 17.131], [0.055, 4.88, 17.156], [3.896, 10.604, 18.662], [3.877, 4.902, 18.553], [6.814, 7.753, 18.578], [6.923, 1.984, 18.415], [1.571, 0.57, 19.126], [1.506, 6.331, 19.131], [1.468, 9.229, 19.142], [1.579, 3.416, 19.197], [6.415, 10.741, 19.659], [6.352, 4.709, 19.627], [4.33, 7.646, 19.792], [4.47, 2.138, 19.547]]}}, {"contact_face": "(10-10)", "contact_strains_percent": [1.5, 0.2], "area_angstrom2": 88.8, "formula": "Si100Sn16Ti43", "electron_barrier_eV": 0.26, "hole_barrier_eV": 0.86, "interface_energy_J_per_m2": 0.32, "rough_electron_barriers_at_the_semiconductors_upper_and_lower_faces_from_the_field_in_its_middle_eV": [0.1, 0.42], "depth_of_the_deepest_atom_whose_bonding_differs_from_the_bulks_angstrom": 5.4, "k_mesh": [6, 2, 1], "largest_force_eV_per_angstrom": 0.118, "relaxation_settled": true, "thickest_mixed_layer_angstrom": 2.0, "contact_atoms": 59, "contact_atoms_over_3.6_angstrom_from_the_semiconductors": 30, "structure_from_the_learned_potential": {"lattice_angstrom": [[3.846, 3.846, 0.0], [-11.539, 11.539, 0.0], [2.243, -3.566, 34.169]], "species": ["Ti", "Ti", "Sn", "Ti", "Sn", "Sn", "Ti", "Sn", "Ti", "Ti", "Ti", "Ti", "Ti", "Si", "Si", "Ti", "Si", "Si", "Ti", "Ti", "Si", "Si", "Si", "Si", "Si", "Ti", "Si", "Si", "Si", "Si", "Si", "Si", "Si", "Si", "Si", "Si", "Si", "Si", "Si", "Si", "Si", "Si", "Si", "Si", "Si", "Si", "Si", "Si", "Si", "Si", "Si", "Si", "Si", "Si", "Si", "Si", "Si", "Si", "Si", "Si", "Si", "Si", "Si", "Si", "Si", "Si", "Si", "Si", "Si", "Si", "Si", "Si", "Si", "Si", "Si", "Si", "Si", "Si", "Si", "Si", "Si", "Si", "Si", "Si", "Si", "Si", "Si", "Si", "Si", "Si", "Si", "Si", "Si", "Si", "Si", "Si", "Si", "Si", "Si", "Si", "Si", "Si", "Si", "Si", "Si", "Si", "Si", "Ti", "Ti", "Si", "Si", "Si", "Si", "Si", "Si", "Si", "Ti", "Si", "Ti", "Ti", "Ti", "Si", "Si", "Ti", "Ti", "Ti", "Ti", "Sn", "Sn", "Sn", "Sn", "Ti", "Ti", "Ti", "Ti", "Ti", "Ti", "Ti", "Ti", "Ti", "Ti", "Ti", "Ti", "Sn", "Sn", "Sn", "Sn", "Sn", "Sn", "Sn", "Sn", "Ti", "Ti", "Ti", "Ti", "Ti", "Ti", "Ti", "Ti"], "cartesian_positions_angstrom": [[-9.741, 12.209, -14.242], [-3.849, 6.845, -14.26], [-7.774, 10.161, -14.197], [-5.019, 11.296, -14.121], [-7.108, 13.427, -14.118], [-1.024, 7.805, -13.93], [1.024, 5.522, -13.965], [-1.867, 4.547, -13.918], [-0.027, 2.41, -13.13], [-2.643, 9.716, -12.631], [-6.076, 8.814, -12.55], [2.907, 3.6, -12.389], [-7.339, 11.664, -11.896], [-4.077, 7.337, -11.822], [-9.866, 12.45, -11.808], [-9.453, 9.89, -11.762], [0.314, 4.48, -11.653], [-4.533, 11.294, -11.65], [-1.656, 6.326, -11.558], [-2.301, 3.026, -11.397], [-4.08, 5.21, -10.706], [0.1, 2.211, -10.488], [-7.786, 13.692, -10.347], [-3.969, 9.273, -10.289], [-7.469, 9.571, -10.29], [-6.021, 7.376, -10.194], [-0.033, 5.772, -9.715], [-9.596, 9.675, -9.009], [-2.192, 5.702, -8.904], [1.918, 2.03, -8.892], [-1.757, 2.002, -8.84], [-1.858, 9.322, -8.795], [-5.75, 9.562, -8.728], [-9.607, 11.575, -7.572], [-5.774, 11.606, -7.553], [1.965, 3.9, -7.49], [-1.912, 3.869, -7.461], [-5.777, 7.572, -7.441], [-1.956, 7.518, -7.406], [-7.725, 7.687, -6.132], [-7.698, 11.55, -6.163], [-3.838, 3.824, -6.106], [-3.867, 7.682, -6.089], [-11.498, 11.54, -6.139], [0.027, 3.879, -6.127], [-7.693, 9.616, -4.76], [-7.693, 13.462, -4.76], [-3.846, 5.77, -4.76], [-3.846, 9.616, -4.76], [0.0, 1.923, -4.76], [0.0, 5.77, -4.76], [-5.77, 5.77, -3.4], [-5.77, 9.616, -3.4], [-1.923, 1.923, -3.4], [-1.923, 5.77, -3.4], [-9.616, 9.616, -3.4], [-9.616, 13.462, -3.4], [-5.77, 7.693, -2.04], [-5.77, 11.539, -2.04], [-1.923, 3.846, -2.04], [-1.923, 7.693, -2.04], [-9.616, 11.539, -2.04], [1.923, 3.846, -2.04], [-3.846, 3.846, -0.68], [-3.846, 7.693, -0.68], [-11.539, 11.539, -0.68], [0.0, 3.846, -0.68], [-7.693, 7.693, -0.68], [-7.693, 11.539, -0.68], [-3.846, 5.77, 0.68], [-3.846, 9.616, 0.68], [0.0, 1.923, 0.68], [0.0, 5.77, 0.68], [-7.693, 9.616, 0.68], [-7.693, 13.462, 0.68], [-1.923, 1.923, 2.04], [-1.923, 5.77, 2.04], [-9.616, 9.616, 2.04], [-9.616, 13.462, 2.04], [-5.77, 5.77, 2.04], [-5.77, 9.616, 2.04], [-1.923, 3.846, 3.4], [-1.923, 7.693, 3.4], [-9.616, 11.539, 3.4], [1.923, 3.846, 3.4], [-5.77, 7.693, 3.4], [-5.77, 11.539, 3.4], [-11.539, 11.539, 4.76], [0.0, 3.846, 4.76], [-7.693, 7.693, 4.76], [-7.693, 11.539, 4.76], [-3.846, 3.846, 4.76], [-3.846, 7.693, 4.76], [-0.03, 1.934, 6.117], [-0.087, 5.755, 6.184], [-7.742, 9.606, 6.127], [-7.651, 13.458, 6.032], [-3.732, 5.76, 6.143], [-3.782, 9.641, 6.109], [-9.522, 13.307, 7.341], [-5.789, 9.581, 7.412], [-5.85, 13.403, 7.475], [-1.968, 1.912, 7.452], [-5.613, 5.782, 7.468], [-1.946, 5.73, 7.714], [-6.003, 11.456, 8.802], [-9.62, 11.487, 8.785], [-3.717, 9.934, 8.9], [0.375, 2.48, 9.044], [-2.106, 7.789, 9.016], [-2.053, 3.613, 9.045], [-5.478, 7.868, 9.128], [2.223, 4.536, 9.459], [-7.746, 8.679, 9.613], [-8.538, 13.667, 9.617], [0.206, 4.745, 10.673], [-2.347, 5.625, 10.585], [-5.08, 5.939, 10.674], [-6.182, 13.403, 10.63], [-7.865, 11.23, 10.687], [-0.262, 7.366, 10.752], [0.73, 0.617, 10.779], [-5.202, 10.436, 10.899], [-3.674, 8.312, 11.092], [-1.095, 2.387, 11.363], [-6.684, 7.768, 11.728], [1.969, 3.025, 11.765], [-1.983, 7.138, 13.052], [-8.39, 9.637, 13.088], [-7.719, 12.86, 13.074], [-2.599, 3.994, 13.052], [0.134, 5.07, 13.166], [-4.708, 6.019, 13.13], [-10.46, 11.734, 13.182], [-5.681, 10.754, 13.252], [-0.987, 2.344, 14.631], [-6.856, 8.07, 14.828], [2.339, 2.862, 14.848], [-3.551, 8.68, 14.813], [-8.081, 11.291, 15.426], [-2.245, 5.496, 15.368], [-6.155, 13.227, 15.422], [-0.336, 7.408, 15.375], [-10.763, 12.126, 15.858], [-4.975, 6.247, 15.838], [0.501, 4.698, 15.866], [-5.407, 10.487, 15.937], [-8.188, 13.382, 17.391], [-2.423, 7.516, 17.326], [-2.014, 3.375, 17.219], [-7.896, 9.164, 17.308], [2.614, 4.556, 17.822], [-3.258, 10.251, 17.698], [0.665, 2.644, 17.881], [-5.172, 8.305, 17.726], [-9.7, 11.056, 18.284], [-3.884, 5.098, 18.338], [-0.489, 5.723, 18.442], [-6.436, 11.581, 18.558]]}, "structure_relaxed_in_r2scan": {"lattice_angstrom": [[3.846, 3.846, 0.0], [-11.539, 11.539, 0.0], [2.284, -3.536, 34.133]], "species": ["Ti", "Ti", "Sn", "Ti", "Sn", "Sn", "Ti", "Sn", "Ti", "Ti", "Ti", "Ti", "Ti", "Si", "Si", "Ti", "Si", "Si", "Ti", "Ti", "Si", "Si", "Si", "Si", "Si", "Ti", "Si", "Si", "Si", "Si", "Si", "Si", "Si", "Si", "Si", "Si", "Si", "Si", "Si", "Si", "Si", "Si", "Si", "Si", "Si", "Si", "Si", "Si", "Si", "Si", "Si", "Si", "Si", "Si", "Si", "Si", "Si", "Si", "Si", "Si", "Si", "Si", "Si", "Si", "Si", "Si", "Si", "Si", "Si", "Si", "Si", "Si", "Si", "Si", "Si", "Si", "Si", "Si", "Si", "Si", "Si", "Si", "Si", "Si", "Si", "Si", "Si", "Si", "Si", "Si", "Si", "Si", "Si", "Si", "Si", "Si", "Si", "Si", "Si", "Si", "Si", "Si", "Si", "Si", "Si", "Si", "Si", "Ti", "Ti", "Si", "Si", "Si", "Si", "Si", "Si", "Si", "Ti", "Si", "Ti", "Ti", "Ti", "Si", "Si", "Ti", "Ti", "Ti", "Ti", "Sn", "Sn", "Sn", "Sn", "Ti", "Ti", "Ti", "Ti", "Ti", "Ti", "Ti", "Ti", "Ti", "Ti", "Ti", "Ti", "Sn", "Sn", "Sn", "Sn", "Sn", "Sn", "Sn", "Sn", "Ti", "Ti", "Ti", "Ti", "Ti", "Ti", "Ti", "Ti"], "cartesian_positions_angstrom": [[-9.787, 12.176, -14.233], [-3.885, 6.813, -14.224], [-7.82, 10.126, -14.176], [-5.057, 11.236, -14.109], [-7.124, 13.396, -14.115], [-1.1, 7.806, -13.92], [0.932, 5.537, -13.948], [-1.91, 4.487, -13.941], [-0.015, 2.404, -13.114], [-2.607, 9.75, -12.585], [-6.018, 8.773, -12.656], [2.895, 3.582, -12.431], [-7.33, 11.646, -11.897], [-4.015, 7.38, -11.785], [-9.836, 12.472, -11.792], [-9.486, 9.888, -11.721], [0.346, 4.445, -11.623], [-4.553, 11.306, -11.602], [-1.696, 6.192, -11.59], [-2.265, 2.967, -11.401], [-4.074, 5.212, -10.706], [0.149, 2.238, -10.502], [-7.822, 13.71, -10.363], [-3.934, 9.298, -10.276], [-7.442, 9.524, -10.348], [-5.994, 7.374, -10.2], [-0.056, 5.783, -9.738], [-9.596, 9.667, -9.031], [-2.209, 5.724, -8.889], [1.91, 2.031, -8.87], [-1.791, 2.022, -8.838], [-1.847, 9.336, -8.764], [-5.754, 9.535, -8.742], [-9.6, 11.561, -7.571], [-5.768, 11.592, -7.57], [1.966, 3.917, -7.491], [-1.911, 3.886, -7.457], [-5.781, 7.551, -7.425], [-1.951, 7.519, -7.392], [-7.727, 7.684, -6.13], [-7.691, 11.548, -6.164], [-3.833, 3.829, -6.099], [-3.87, 7.69, -6.085], [-11.497, 11.54, -6.137], [0.028, 3.88, -6.123], [-7.693, 9.616, -4.76], [-7.693, 13.462, -4.76], [-3.846, 5.77, -4.76], [-3.846, 9.616, -4.76], [0.0, 1.923, -4.76], [0.0, 5.77, -4.76], [-5.77, 5.77, -3.4], [-5.77, 9.616, -3.4], [-1.923, 1.923, -3.4], [-1.923, 5.77, -3.4], [-9.616, 9.616, -3.4], [-9.616, 13.462, -3.4], [-5.77, 7.693, -2.04], [-5.77, 11.539, -2.04], [-1.923, 3.846, -2.04], [-1.923, 7.693, -2.04], [-9.616, 11.539, -2.04], [1.923, 3.846, -2.04], [-3.846, 3.846, -0.68], [-3.846, 7.693, -0.68], [-11.539, 11.539, -0.68], [0.0, 3.846, -0.68], [-7.693, 7.693, -0.68], [-7.693, 11.539, -0.68], [-3.846, 5.77, 0.68], [-3.846, 9.616, 0.68], [0.0, 1.923, 0.68], [0.0, 5.77, 0.68], [-7.693, 9.616, 0.68], [-7.693, 13.462, 0.68], [-1.923, 1.923, 2.04], [-1.923, 5.77, 2.04], [-9.616, 9.616, 2.04], [-9.616, 13.462, 2.04], [-5.77, 5.77, 2.04], [-5.77, 9.616, 2.04], [-1.923, 3.846, 3.4], [-1.923, 7.693, 3.4], [-9.616, 11.539, 3.4], [1.923, 3.846, 3.4], [-5.77, 7.693, 3.4], [-5.77, 11.539, 3.4], [-11.539, 11.539, 4.76], [0.0, 3.846, 4.76], [-7.693, 7.693, 4.76], [-7.693, 11.539, 4.76], [-3.846, 3.846, 4.76], [-3.846, 7.693, 4.76], [-0.01, 1.941, 6.108], [-0.065, 5.762, 6.208], [-7.737, 9.607, 6.128], [-7.637, 13.451, 6.036], [-3.704, 5.761, 6.147], [-3.768, 9.637, 6.109], [-9.517, 13.305, 7.319], [-5.795, 9.557, 7.422], [-5.839, 13.368, 7.488], [-1.935, 1.912, 7.492], [-5.604, 5.808, 7.464], [-1.933, 5.779, 7.739], [-6.021, 11.428, 8.802], [-9.673, 11.479, 8.793], [-3.726, 9.965, 8.876], [0.308, 2.387, 9.0], [-2.089, 7.847, 9.046], [-2.003, 3.606, 9.119], [-5.456, 7.861, 9.167], [2.208, 4.446, 9.464], [-7.717, 8.751, 9.551], [-8.553, 13.618, 9.591], [0.169, 4.712, 10.612], [-2.372, 5.665, 10.543], [-5.09, 5.941, 10.659], [-6.173, 13.379, 10.643], [-7.861, 11.214, 10.664], [-0.261, 7.356, 10.755], [0.795, 0.668, 10.798], [-5.201, 10.416, 10.879], [-3.692, 8.299, 11.11], [-1.137, 2.275, 11.409], [-6.68, 7.819, 11.67], [1.986, 3.054, 11.729], [-1.992, 7.133, 13.047], [-8.371, 9.654, 13.094], [-7.728, 12.864, 13.072], [-2.585, 3.984, 13.039], [0.142, 5.084, 13.135], [-4.711, 6.016, 13.118], [-10.47, 11.738, 13.179], [-5.672, 10.772, 13.227], [-1.011, 2.365, 14.665], [-6.849, 8.073, 14.828], [2.33, 2.883, 14.828], [-3.548, 8.693, 14.77], [-8.08, 11.309, 15.43], [-2.246, 5.487, 15.359], [-6.15, 13.228, 15.418], [-0.332, 7.412, 15.362], [-10.767, 12.146, 15.85], [-4.978, 6.258, 15.812], [0.489, 4.705, 15.844], [-5.395, 10.483, 15.9], [-8.186, 13.402, 17.392], [-2.429, 7.527, 17.298], [-2.042, 3.389, 17.232], [-7.902, 9.174, 17.297], [2.586, 4.575, 17.795], [-3.262, 10.264, 17.673], [0.653, 2.659, 17.861], [-5.181, 8.317, 17.71], [-9.678, 11.068, 18.266], [-3.894, 5.121, 18.326], [-0.535, 5.749, 18.451], [-6.43, 11.577, 18.545]]}}], "notes_on_the_results": {"notes": ["at electron barriers under 0.11 eV the Fermi level is inside r²SCAN's own conduction band, whose electrons may hold the barrier up", "in all of its cells the two crystals have mixed, so the interface isn't abrupt: the barrier there is that of the mixed layer found, and not of the contact's own crystal and face, and the interface energy includes the heat of that reaction, as far as this thin cell and short search let it go", "the search could add or remove atoms at the chemical potentials given, as if from a reservoir, and the interface energy includes what that gained; had the two crystals been their only source, with pure elements left over, the same cells would give 0.57 J/m², or less if those elements reacted in turn"]}, "run_times": ["structure search with the learned potential PET-MAD, 2 runs (159 to 167 atoms): 860 to 994 s each on 16 vCPUs (AMD EPYC).", "r²SCAN relaxation in our DFT code, 2 runs (159 to 167 atoms): 165 to 300 s each on 16 vCPUs (AMD EPYC).", "r²SCAN single point in our DFT code (167 atoms): 715 s on 16 vCPUs (AMD EPYC).", "r²SCAN single point in our DFT code (159 atoms): 253 s on 16 vCPUs (Intel Xeon)."]}